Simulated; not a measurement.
{"formula": "InSbSeS2", "space_group": "P2_1/m", "property": "spin–orbit splittings at the band edges", "method": {"name": "r²SCAN with spin–orbit coupling", "program": "dft", "known_error": "In our tests on 11 semiconductors with no atom heavier than tellurium, r²SCAN's split-off energies were typically 5% under the measured ones (in Carrier and Wei, arXiv:cond-mat/0403409), while its gaps are usually too narrow, and its spin splittings have had only one test against measurement (Sakano et al., arXiv:1205.3005)."}, "notes": ["The bands, and so the gap, were made self-consistent with spin–orbit coupling, with no atom moved.", "The crystal has an inversion, which with time reversal keeps every level twofold, so no band's spins are split.", "Coordinates of k are in the reciprocal axes of the conventional cell.", "The remaining notes are on the crystal's structure and ground state.", "The gap in r²SCAN+rVV10 is typically 20 to 30% too narrow, by our tests."], "values": {"r²SCAN_gap_without_the_coupling_eV": 1.32, "r²SCAN_gap_with_the_coupling_eV": 1.31, "valence_top_at": "near k = (0.35, 0.44, 0.13)", "conduction_bottom_at": "near k = (0.26, 0, 0.08)", "valence_spin_splitting_meV": 0, "valence_spin_splitting_coefficient_α_eV_Å": 0, "conduction_spin_splitting_meV": 0, "conduction_spin_splitting_coefficient_α_eV_Å": 0}, "structure": {"cell": {"a": 6.314, "b": 5.334, "c": 7.893, "beta": 99.1}, "sites": [["In", "2e", 0.1233, 0.25, 0.3747], ["Sb", "2e", 0.2368, 0.25, 0.9385], ["Se", "2e", 0.4739, 0.25, 0.2506], ["S", "2e", 0.8897, 0.25, 0.0651], ["S", "2e", 0.9236, 0.25, 0.6166]], "relaxed_in": "r²SCAN+rVV10", "starting_structure": "a calculated one from the Alexandria database"}, "ground_state": {"method": "r²SCAN+rVV10", "program": "dft", "energy_above_hull_meV_per_atom": 123, "magnetic_order": "none"}, "notes_on_the_results": {"notes": ["Without the coupling, neither edge is a threefold level that lies clear of the other bands, so no split-off energy is given."]}, "run_times": {"this_property": ["r²SCAN single point, 2 runs (10 atoms): 9 s (36 k-points) and 18 s (150 k-points) on 4 vCPUs (AMD EPYC).", "r²SCAN single point with band energies, 3 runs (10 atoms, 36 k-points): from 8 s (bands at 97 k-points) to 10 s (bands at 91 k-points) on 16 vCPUs (AMD EPYC), summing to 27 s.", "r²SCAN single point with band energies (10 atoms, 36 k-points, bands at 60 k-points): 19 s on 4 vCPUs (AMD EPYC).", "r²SCAN+SOC single point with band energies (10 atoms, 36 k-points, with a search for the band edges over many further k-points): 8 s on 16 vCPUs (AMD EPYC).", "Together these used 12 vCPU-minutes."]}}